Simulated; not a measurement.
{"film": "amorphous In–Zn oxide (In:Zn = 2:1)", "defect": "an oxygen vacancy", "method": "Plane-wave PAW DFT in VASP 6.6.1, with the potentials In_d, Ga_d_GW, Zn, O and H, at 450 eV, in a periodic amorphous cell of about 72 metal atoms, made self-consistent at the one k-point (¼, ¼, ¼). Each run begins with a rough one in PBEsol, which in a charged cell gives a BRMIX warning, as it starts from neutral atoms. Every run is a single point at a structure that r²SCAN relaxed in our DFT code, in a cell that a learned potential had quenched. A defect's structure is a minimum from a search about one site. It needn't be the lowest there, nor its charge the stable one. The cell has one defect for about 100 O, and a uniform background cancels any charge. Its O are matched to the perfect film's by the least movement, which also names any vacant site, and a distance from the defect is from the nearest of that site and its H. The O K edge is the absorption of X-rays by one O's 1s electron, in the dipole approximation, as the mean of three polarisations. The cell is made self-consistent, without spin, with a whole 1s electron or half of one taken from that O and from the cell, in the meta-GGA r²SCAN or LAK. With that density held, the empty levels are found at four special k-points. A line's energy is its level, plus the cost in total energy of the whole hole in the same functional, plus one constant for each method, which puts crystalline ZnO's highest peak at 537.6 eV, the median of seven published spectra, which span 1.1 eV. Lines are Gaussians, 1 eV wide at half height, and there are no vibrations or excitations of a second electron. Everything is for 528 to 548 eV. The edge is where the cross-section first reaches 0.25 Mb, the mean energy is weighted by it, and a peak is a maximum that stands out by 3% of the highest. An initial-state shift is the depth of r²SCAN's 1s level with no hole, less the mean in the perfect cell. For that, the levels of the half of the atoms that lie furthest from the defect are aligned with the perfect cell's. The O is the hydroxyl's, or at a vacancy the one within 4 Å whose level the vacancy changes most, up or down. It's compared with the O at the same site of the perfect film. A film's spectrum would be the mean over all its O. The initial-state shifts aren't corrected for the charged defect's periodic images or background. In, Ga and Zn count as bonded to O within 2.65, 2.35 and 2.5 Å, and to H within 2.45, 2.2 and 2.25, and H to O within 1.3.", "film's_making": "The film is modelled by 8 cubic, periodic and stoichiometric cells of 168 atoms, with no surface and no hydrogen of their own. A learned potential cooled each from a melt, at 30 K/ps from 1,900 to 700 K, at no pressure. Most compositions were cooled more slowly, but those like this one then tend to crystallise. r²SCAN relaxed the cells to zero pressure, though a cube keeps a shear stress of about 1 GPa, and aged them: it put a vacancy (neutral, and +2) or a proton at each O, or a hydride beside each metal atom, relaxed, undid that and relaxed again, and kept any form that was over 0.04 eV lower with no O–O or metal–metal bond. A wider search can still find lower ones. A sputtered or ALD film isn't made so, and its structure may differ.", "known_errors": "At three sites in r²SCAN with a whole hole, a 3×3×3 mesh in place of the four k-points changed the cross-section by 1% on average, and moved the edge and peaks by at most 0.1 eV, though a faint peak can come or go. No larger cell was tried, and no second code has repeated a spectrum.", "lab_check": "Six measured peaks of crystalline β-Ga₂O₃, In₂O₃ and Mg(OH)₂ were compared with our nearest ones. On the scale that we had fixed beforehand, from the highest peaks of ZnO and MgO, r²SCAN's with a whole hole were 1.0 eV off on average, or 30% of the peaks' spacing, which misses our bar of 15%. That matched different peaks of MgO, so after seeing the spectra we set the scale here on ZnO alone. On it the miss is 0.5 eV (15%) with a whole hole in either functional, which is no fresh test. Half a hole does as well on the oxides, but gives no separate first peak in the hydroxide. The heights weren't checked, and we found no measured spectrum of a film like these or of a defect.", "series": "O K edges: oxygen vacancies in amorphous In–Zn oxide (In:Zn = 2:1)", "cell": {"name": "cell 8, site 73", "atoms_with_no_defect": "In48 Zn24 O96", "side_Å": 13.08, "film's_density_g/cm³": 6.48}, "charge": "+2", "metals_about_the_vacant_site_in_the_perfect_film": "InZn3", "atoms_within_4_Å_of_the_defect_or_described_below,_by_their_numbers_in_this_cell,_xyz_in_Å": "the vacant site: 0.00 0.00 0.00; O 139: -0.13 -0.33 -1.60; Zn 58: 0.59 1.47 -1.02; Zn 55: -2.08 -0.30 -1.04; Zn 64: -0.13 -1.27 2.04; In 28: 0.95 -2.05 -1.13; O 89: 0.91 -2.25 0.90; O 148: 0.90 2.40 0.72; O 134: 1.07 -0.05 2.91; O 114: -3.01 0.54 0.53; O 106: 2.01 1.00 -2.37; In 34: 2.34 1.42 1.92; O 107: -2.39 1.43 -2.04; O 126: -1.80 -1.11 2.82; O 113: 3.50 0.55 0.36; Zn 62: -2.59 0.73 2.46; Zn 61: 3.34 -0.08 -1.47; O 99: 0.21 3.14 -1.90; O 132: -2.52 -2.07 -1.73; In 41: 0.69 0.17 -3.76; Zn 54: -3.01 2.40 -0.41; O 108: 2.94 -1.90 -1.75", "about_this_form": ["A wider search in r²SCAN has since found a lower form at this site and charge."], "O": "atom 89", "is": "the most changed O within 4 Å", "neighbours_(and_how_many_O_each_metal_has)": "Zn at 1.83 Å (3 O), Zn at 1.97 Å (5 O), In at 2.04 Å (4 O)", "from_the_defect_Å": 2.59, "in_the_perfect_film": "Zn at 1.88 Å (5 O), Zn at 1.90 Å (4 O), In at 2.05 Å (5 O)", "moved_from_there_Å": 0.11, "initial-state_shift_in_r²SCAN_eV": 0.05, "of_which_the_change_from_the_perfect_film_eV": 0.81, "absorption_in_the_perfect_film": {"cross-section_in_Mb_at_every_0.5_eV_from_528_eV": {"r²SCAN, whole hole": "0.00 0.00 0.00 0.01 0.04 0.10 0.19 0.30 0.42 0.55 0.63 0.65 0.58 0.51 0.63 0.81 0.89 0.90 0.79 0.68 0.64 0.59 0.55 0.51 0.55 0.63 0.64 0.59 0.50 0.39 0.33 0.33 0.37 0.37 0.34 0.35 0.37 0.38 0.36 0.35 0.36", "r²SCAN, half a hole": "0.00 0.00 0.01 0.03 0.07 0.14 0.23 0.33 0.46 0.57 0.65 0.62 0.50 0.54 0.72 0.82 0.91 1.00 0.96 0.87 0.78 0.71 0.63 0.63 0.70 0.73 0.77 0.78 0.62 0.47 0.42 0.45 0.45 0.41 0.40 0.42 0.45 0.43 0.40 0.40 0.41", "LAK, whole hole": "0.00 0.00 0.00 0.01 0.05 0.11 0.21 0.33 0.47 0.59 0.64 0.64 0.56 0.51 0.65 0.80 0.86 0.86 0.73 0.64 0.60 0.55 0.51 0.48 0.53 0.60 0.60 0.57 0.49 0.39 0.32 0.32 0.36 0.36 0.33 0.35 0.37 0.37 0.35 0.34 0.35"}, "peaks_in_eV_(and_Mb)": {"r²SCAN, whole hole": "533.4 (0.65), 536.3 (0.91), 540.8 (0.64), 544.3 (0.38), 546.4 (0.38)", "r²SCAN, half a hole": "533.1 (0.65), 536.6 (1.00), 541.3 (0.79), 543.7 (0.46), 546.0 (0.45)", "LAK, whole hole": "533.2 (0.65), 536.2 (0.87), 540.8 (0.61), 544.3 (0.37), 546.4 (0.38)"}, "edge_eV": {"r²SCAN, whole hole": 531.28, "r²SCAN, half a hole": 531.11, "LAK, whole hole": 531.19}, "mean_energy_eV": {"r²SCAN, whole hole": 538.64, "r²SCAN, half a hole": 538.82, "LAK, whole hole": 538.55}}, "absorption_with_the_defect": {"cross-section_in_Mb_at_every_0.5_eV_from_528_eV": {"r²SCAN, whole hole": "0.00 0.00 0.00 0.00 0.02 0.07 0.16 0.27 0.47 0.74 0.86 0.77 0.60 0.51 0.56 0.78 1.00 0.97 0.80 0.66 0.60 0.56 0.50 0.46 0.46 0.47 0.49 0.52 0.49 0.43 0.35 0.31 0.32 0.35 0.37 0.36 0.33 0.32 0.32 0.33 0.35", "r²SCAN, half a hole": "0.00 0.00 0.00 0.01 0.04 0.10 0.19 0.31 0.48 0.69 0.82 0.77 0.60 0.50 0.61 0.92 1.10 1.08 1.00 0.89 0.81 0.70 0.61 0.55 0.57 0.59 0.62 0.66 0.63 0.52 0.40 0.38 0.40 0.42 0.42 0.38 0.36 0.36 0.36 0.36 0.39", "LAK, whole hole": "0.00 0.00 0.00 0.00 0.03 0.09 0.18 0.31 0.55 0.79 0.83 0.71 0.57 0.51 0.57 0.78 0.96 0.92 0.76 0.63 0.57 0.54 0.48 0.44 0.43 0.44 0.47 0.49 0.47 0.42 0.35 0.30 0.31 0.33 0.35 0.35 0.32 0.31 0.32 0.32 0.34"}, "peaks_in_eV_(and_Mb)": {"r²SCAN, whole hole": "533.0 (0.86), 536.2 (1.02), 541.5 (0.52), 545.2 (0.37)", "r²SCAN, half a hole": "533.1 (0.83), 536.1 (1.11), 541.6 (0.66), 544.7 (0.43)", "LAK, whole hole": "532.8 (0.84), 536.1 (0.98), 541.5 (0.49), 545.2 (0.36)"}, "edge_eV": {"r²SCAN, whole hole": 531.43, "r²SCAN, half a hole": 531.25, "LAK, whole hole": 531.3}, "mean_energy_eV": {"r²SCAN, whole hole": 538.35, "r²SCAN, half a hole": 538.52, "LAK, whole hole": 538.25}}, "change_from_the_perfect_film_eV": {"edge": {"r²SCAN, whole hole": 0.15, "r²SCAN, half a hole": 0.14, "LAK, whole hole": 0.11}, "mean energy": {"r²SCAN, whole hole": -0.29, "r²SCAN, half a hole": -0.3, "LAK, whole hole": -0.3}}, "run_times": ["r²SCAN ground state, with core levels and field gradients, in VASP, 2 runs (167 to 168 atoms): 722 to 753 s each on 16 vCPUs (AMD EPYC, Intel Xeon).", "r²SCAN single point with a core hole, and its absorption at that density, in VASP, 2 runs (167 to 168 atoms): 1,912 to 2,601 s each on 16 vCPUs (AMD EPYC).", "r²SCAN single point with half a core hole, and its absorption at that density, in VASP, 2 runs (167 to 168 atoms): 2,195 to 2,331 s each on 16 vCPUs (AMD EPYC, Intel Xeon).", "LAK single point with a core hole, and its absorption at that density, in VASP, 2 runs (167 to 168 atoms): 2,085 to 2,760 s each on 16 vCPUs (AMD EPYC, Intel Xeon).", "LAK ground state, with core levels and field gradients, in VASP, 2 runs (167 to 168 atoms): 704 to 877 s each on 16 vCPUs (AMD EPYC, Intel Xeon)."]}